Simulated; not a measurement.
{"material": "amorphous Si₅₄Mg₃₀Al₁₆ oxide", "family": "silicate, aluminate and oxynitride glasses", "design": {"Al": 16, "Mg": 30, "Sr": 0, "La": 0, "Y": 0, "Sc": 0, "Ta": 0, "Ti": 0, "nitrogen": 0}, "nominal_atomic_percent": {"Si": 20.61, "Mg": 11.45, "Al": 6.11, "O": 61.83}, "method": "A learned potential (a NEP fitted to r²SCAN) cooled 16 melts of about 400 atoms from 3860 K at 7 K/ps in LAMMPS. Anions were kept from pairing in the melts, and any percentage of N in the name is of the anions. The densities and neighbours are the potential's, at 300 K, over the 16 that stayed amorphous. The mean coordination counts the anions around a cation, which lie within 2.4 Å of Al, 2.7 Å of Mg and 2.1 Å of Si. The neighbours are counted in the same way. The rest are means over small cells, which the potential quenched faster. r²SCAN in the DFT code relaxed the atoms without spin, in a cell whose volume the potential had set, and HSE06 was run on the result. A gap lies between a cell's highest filled and lowest empty levels at Γ, so tail and defect states count. The formation energy is from the elements' crystals and O₂ and N₂ molecules, with no correction. The quench is many orders of magnitude faster than any real melt's, and the glass has no hydrogen or pores, so a deposited film may be denser or lighter. This composition may crystallise or unmix when it is really melted.", "check_against_measurements": {"summary": "This method's density was compared with 56 measurements on bulk silicate, aluminate and oxynitride glasses, of which 23 were new after the potential's last refit. It was 4% low on average and 11% low at worst, in the only glass with Ta, and a change between two glasses was off by 3.7% (root mean square). Only one glass had Ti, and every one with nitrogen also had Mg, Sr, Sc, Y or La. The number density is the same quantity over the known mean mass, so it has the same errors. No deposited film was compared, and nor was any gap, formation energy or coordination number.", "properties": {"density": {"bar": "met", "least_change_taken_as_resolved": "8%"}, "number density": {"bar": "met", "least_change_taken_as_resolved": "8%"}}}, "density_g_per_cm3": {"mean": 2.525, "standard_error": 0.007}, "atoms_per_nm3": {"mean": 75.612, "standard_error": 0.222}, "mean_coordination": {"mean": 4.251, "standard_error": 0.012}, "formation_energy_ev_per_atom": {"mean": -2.955, "standard_error": 0.008}, "r2scan_gap_ev": {"mean": 4.366, "standard_error": 0.214}, "hse06_gap_ev": {"mean": 5.468, "standard_error": 0.223}, "each_glass_density_g_per_cm3": [2.51, 2.484, 2.511, 2.488, 2.502, 2.551, 2.533, 2.606, 2.514, 2.543, 2.545, 2.516, 2.501, 2.519, 2.538, 2.541], "neighbours": {"Al": {"O": {"number": 4.169, "distance_angstrom": 1.787}}, "Mg": {"O": {"number": 4.746, "distance_angstrom": 2.093}}, "Si": {"O": {"number": 4.001, "distance_angstrom": 1.631}}}, "small_cells": {"asked": 6, "relaxed": 6, "with_hse06": 6, "whose_relaxation_ended_early": 0, "with_crystalline_order": 0}, "run_times": ["a learned potential's quench at 7 K/ps in LAMMPS, 4 melts to a run, 4 runs (398 to 401 atoms): 3,925 to 5,090 s each on 4 vCPUs (AMD EPYC).", "a learned potential's quench of 6 small cells in LAMMPS (79 atoms): 285 s on 4 vCPUs (AMD EPYC).", "r²SCAN relaxation, 6 runs (79 to 81 atoms): 26 to 62 s each on 16 vCPUs (Intel Xeon).", "r²SCAN single point, 6 runs (79 to 81 atoms): 8 to 13 s each on 16 vCPUs (Intel Xeon).", "HSE06 single point, 6 runs (79 to 81 atoms): 21 to 46 s each on 16 vCPUs (Intel Xeon)."]}